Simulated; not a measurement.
{"step": "CH2C(O)CHO* → CH2C(O)CO* + H*", "face": "Cu(111)", "about": "Part of a network of reactions for the thermal atomic layer deposition of Cu on itself. The slab was cut from the crystal at rev-vdW-DF2's lattice (a = 3.608 Å), and is 6.2 Å thick, with its lowest 50% of atoms held. In rev-vdW-DF2's tests of this slab with Cl, CO and an adatom, a finer k-mesh than the energies' moved an energy of adsorption by up to 0.02 eV (1.4%), a wider cell (where the site was the same) by 0.03 eV (2.2%), and more held layers by 0.04 eV (3.0%), where the percentages are of those energies' mean size.", "method": "Plane-wave PAW DFT in our DFT code. rev-vdW-DF2 made the structures and vibrations, from starts that learned potentials proposed, and r²SCAN+rVV10, optB88-vdW and RPBE are single points on those structures. optB88-vdW is close kin to rev-vdW-DF2, so their agreement shows little, and RPBE has no dispersion, so it binds large fragments too weakly. A star marks what is adsorbed. Each fragment is alone in its cell on a clean face, where a film that grows is crowded and rough. Energies are electronic, with no zero-point energy unless they say so. The slab is Cu64, with its lowest 32 atoms held, in a cell of 0.90 nm² by 22.5 Å, with a dipole correction. Its k-mesh is 2×2 shifted for structures and 4×4 shifted for energies, which are extrapolated from a Gaussian smearing of 0.2 eV. Each energy had a search for lower electronic states. rev-vdW-DF2's also tested for a magnet, and the other methods have spin only where it found one. Wavenumbers are with the slab held still, so by the reduced mass the stretch of a bond to one of its atoms is too low, by up to about half where that atom is much the lighter. Reactants and products are each at their lowest found, and apart, from runs that aren't among those timed here. Atoms count as bonded within 1.22 times the sum of their covalent radii plus 0.1 Å, and hollows of different stacking aren't told apart.", "search": "The learned potential PET-MAD began 18 scans and 40 guesses with the bonds half made, and refined the lowest, which it also tried at 24 other places. Another learned potential climbed from 32 copies of the lowest tops. DFT tried 3 of the lowest paths, and a lower one may exist. Moves between sites and conformers are taken to be faster than the step. One calculator jumped between all these structures, which is the likely cause of any warning on its trajectory's energy.", "known_errors": ["Against 15 barriers of small molecules on Ru, Rh, Ir and NiAl, derived from measurements (three are those of functionals that match molecular beams, one of them RPBE), the mean absolute error was 0.41 eV (46% of the mean size) in rev-vdW-DF2, 0.50 (55%) in r²SCAN+rVV10, 0.35 (39%) in optB88-vdW and 0.16 (18%) in RPBE. On average rev-vdW-DF2 put the 7 from the gas 0.56 eV (77%) too low, the 5 splittings on the surface 0.29 eV (31%) too low and the 3 recombinations 0.28 eV (22%) too high. In rev-vdW-DF2, 29 differences between them of over 0.2 eV (0.87 on average) were 58% off, and 86% had the right sign. So rev-vdW-DF2 missed our pass mark (0.2 eV and 25%, with differences under 50% off and 85% right in sign). RPBE met it. Trends between faces are barely tested. No measured case had a halogen, a precursor or a large ligand, or was on Mo or a silicide.", "A random 162 steps were searched again on PET-MAD alone, about three times as hard and from another seed. In rev-vdW-DF2 its top was over 0.1 eV lower (about 14% of a typical barrier) in 24, and that much higher in 11. Only 10 of the lower ones were converged saddles that lead to the products, and those were at most 0.5 eV lower.", "As a test of the program alone, VASP made r²SCAN+rVV10 single points on the same structures for 1099 steps of smaller fragments without spin. Its barriers differed from our DFT code's by a mean 0.004 eV (0.6% of their mean size), and by at most 0.03."], "outcome": "The top is a saddle that was converged on DFT's forces, with a negative curvature along its mode. DFT relaxations from its two sides gave the structures before and after it. Those could stop at 0.05 eV/Å, so either may be a shelf and no true minimum.", "top_above_the_reactants_eV": {"rev-vdW-DF2": 0.91, "r²SCAN+rVV10": 0.89, "optB88-vdW": 1.04, "RPBE": 1.04, "range": "0.15 eV, 15% of their mean size (0.15 eV without RPBE)"}, "reaction_energy_eV": {"rev-vdW-DF2": 0.52, "r²SCAN+rVV10": 0.45, "optB88-vdW": 0.62, "RPBE": 0.61, "range": "0.17 eV, 31% of their mean size (0.17 eV without RPBE)", "signs": "agree"}, "rates": {"about": "By transition-state theory, at kT/h over the highest in free energy of the top and the two sides, with no tunnelling, diffusion or count of equivalent paths. Where two fragments meet, a constant is per site, and is to be multiplied by both coverages. The adsorbate's atoms vibrate harmonically on a rigid slab, with imaginary modes and those under 50 cm⁻¹ raised to that, which understates the entropy of what is loosely bound.", "°C": [200, 300, 400], "forward": {"rev-vdW-DF2_zero_point_change_to_the_top_eV": -0.2, "rev-vdW-DF2_prefactor_over_the_top_at_300_°C_per_s": "4.6e+12", "log10_rate_constant_per_s": {"rev-vdW-DF2": [5.0, 6.4, 7.4], "r²SCAN+rVV10": [5.3, 6.7, 7.6], "optB88-vdW": [3.7, 5.3, 6.5], "RPBE": [3.7, 5.3, 6.5], "range": [1.6, 1.4, 1.1], "range_without_RPBE": [1.6, 1.4, 1.1]}}, "backward": {"rev-vdW-DF2_zero_point_change_to_the_top_eV": -0.04, "rev-vdW-DF2_prefactor_over_the_top_at_300_°C_per_s": "6.9e+12", "log10_rate_constant_per_s": {"rev-vdW-DF2": [9.0, 9.7, 10.2], "r²SCAN+rVV10": [8.5, 9.3, 9.9], "optB88-vdW": [8.8, 9.5, 10.1], "RPBE": [8.6, 9.4, 9.9], "range": [0.5, 0.4, 0.3], "range_without_RPBE": [0.5, 0.4, 0.3]}}}, "in_rev-vdW-DF2": {"apart": {"CH2C(O)CHO*": "O to 3 Cu; O to 1 Cu", "CH2C(O)CO*": "C to 1 Cu (×2); O to 1 Cu", "H*": "H to 3 Cu"}, "along_the_path": {"before": {"eV_against_the_top_on_the_structures_mesh": -0.7, "parting_C6–H7_Å": 1.12, "bonded": "C to 1 Cu (×2); O to 2 Cu"}, "top": {"eV_against_the_top_on_the_structures_mesh": 0.0, "parting_C6–H7_Å": 1.71, "bonded": "C to 1 Cu (×3); O to 1 Cu; H to 2 Cu"}, "after": {"eV_against_the_top_on_the_structures_mesh": -0.22, "parting_C6–H7_Å": 2.53, "bonded": "C to 1 Cu (×3); O to 1 Cu; H to 3 Cu"}}, "at_the_top": {"bonds_to_the_slab_Å": {"C1–Cu(s)": [2.16], "C4–Cu(s)": [2.35], "O5–Cu(s)": [2.02], "C6–Cu(s)": [2.07], "H7–Cu(s)": [1.66, 1.8]}, "own_bonds_Å": {"C1–H2": 1.09, "C1–H3": 1.09, "C1–C4": 1.41, "C4–O5": 1.28, "C4–C6": 1.53, "C6–O8": 1.19}, "bader_charge_e": -0.7, "bader_charges_e": {"C1": -0.15, "H2": 0.06, "H3": 0.06, "C4": 0.73, "O5": -1.1, "C6": 0.88, "H7": -0.14, "O8": -1.05}, "work_function_eV": {"clean": 5.02, "with_it": 5.1}, "d_band_centre_of_the_bonded_atoms_when_clean_eV": -2.44, "largest_move_of_a_slab_atom_Å": 0.15, "wavenumbers_cm-1": "526i 65 76 95 188 241 248 261 354 481 581 603 660 718 765 827 981 1165 1235 1376 1449 1739 3030 3121", "structure_Å": "C1 0.00 0.00 2.26; H2 0.09 -1.03 2.61; H3 -0.92 0.53 2.53; C4 1.17 0.77 2.14; O5 1.26 2.04 2.00; C6 2.50 -0.01 2.09; H7 3.53 1.04 1.22; O8 3.02 -0.68 2.92; Cu(s) 0.29 -0.04 0.12; Cu(s) 1.61 2.36 0.04; Cu(s) 2.96 -0.01 0.07; Cu(s) 4.19 2.23 0.04"}}, "run_times": ["a search for a fragment's poses with the learned potential PET-MAD (72 atoms): 572 s on 16 vCPUs (AMD EPYC).", "a search for a step's saddles with the learned potential PET-MAD (72 atoms): 1,230 s on 16 vCPUs (Intel Xeon).", "rev-vdW-DF2 search for a saddle and its ends in our DFT code, with the learned potential PET-MAD choosing the steps, 2 runs (72 atoms): 673 to 901 s each on 16 vCPUs (AMD EPYC, Intel Xeon).", "rev-vdW-DF2 relaxation of a slab in our DFT code (64 atoms): 33 s on 16 vCPUs (AMD EPYC).", "rev-vdW-DF2 single point on a slab in our DFT code, with a search for lower electronic states, 3 runs (64 to 72 atoms): 61 to 471 s each on 16 vCPUs (AMD EPYC, Intel Xeon).", "r²SCAN+rVV10 single point on a slab in our DFT code, with a search for lower electronic states, 2 runs (64 to 72 atoms): 156 to 182 s each on 16 vCPUs (AMD EPYC).", "optB88-vdW single point on a slab in our DFT code, with a search for lower electronic states, 2 runs (64 to 72 atoms): 51 to 71 s each on 16 vCPUs (AMD EPYC).", "RPBE single point on a slab in our DFT code, with a search for lower electronic states, 2 runs (64 to 72 atoms): 42 to 90 s each on 16 vCPUs (AMD EPYC).", "searches for saddles and their ends with a learned potential, and not DFT (72 atoms): 16 s on one shared H100.", "rev-vdW-DF2 force constants of an adsorbate by finite differences in our DFT code, 2 runs (72 atoms): 449 to 482 s each on 16 vCPUs (AMD EPYC, Intel Xeon)."]}